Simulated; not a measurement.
{"formula": "InAlO3", "space_group": "P6_3/mmc", "property": "Bader charges", "method": {"name": "r²SCAN, with Bader's analysis of the density", "program": "our DFT code", "known_error": "In our tests on over 100 crystals, our DFT code's and VASP's mean charges of an element differed by 0.01 e in the median, and by about 0.3 e at most, in perchlorates, where our DFT code's match a calculation with all the electrons."}, "notes": ["Sites are numbered by element in the order of the structure's list, and are given only where an element's atoms differ by 0.05 e or more.", "A Bader charge is not an oxidation state: in a salt it's usually smaller, and in an alloy it also counts how the atoms share the space.", "Our own script averages the atoms' charges, and gives any maximum of the density on a bond between two like atoms of a non-metal or metalloid to those atoms.", "The remaining notes are on the crystal's structure and ground state.", "The gap in r²SCAN is typically 20 to 30% too narrow, by our tests."], "caution": "The crystal's structure or ground state is in some doubt; see the notes after the results.", "structure": {"cell": {"a": 3.251, "c": 11.871}, "sites": [["In", "2a", 0, 0, 0], ["Al", "2c", "1/3", "2/3", 0.25], ["O", "2b", 0, 0, 0.25], ["O", "4f", "1/3", "2/3", 0.0917]], "relaxed_in": "r²SCAN", "starting_structure": "a calculated one from the Materials Project"}, "values": {"mean_charges_e": {"In": 1.98, "Al": 2.58, "O": -1.52}, "charges_of_unlike_sites_e": {"O1": -1.71, "O2": -1.43}, "mean_basin_volumes_Å3": {"In": 11.0, "Al": 3.5, "O": 13.3}}, "ground_state": {"method": "r²SCAN", "program": "our DFT code", "energy_above_hull_meV_per_atom": 32, "magnetic_order": "none"}, "notes_on_the_results": {"notes": ["The remaining notes are on the crystal's structure and ground state.", "Learned potentials relaxed some other structures of this formula and put them higher, and DFT didn't calculate them, so one may still be lower."]}, "run_times": {"this_property": ["Our DFT code, r²SCAN single point with Bader charges (10 atoms, 576 k-points): 9 s on 4 vCPUs (AMD EPYC)."]}}